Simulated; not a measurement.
{"formula": "La6Rh3C", "space_group": "P2_1/c", "property": "Bader charges", "method": {"name": "r²SCAN, with Bader's analysis of the density", "program": "our DFT code", "known_error": "In our tests on over 100 crystals, our DFT code's and VASP's mean charges of an element differed by 0.01 e in the median, and by about 0.3 e at most, in perchlorates, where our DFT code's match a calculation with all the electrons."}, "notes": ["Sites are numbered by element in the order of the structure's list, and are given only where an element's atoms differ by 0.05 e or more.", "A Bader charge is not an oxidation state: in a salt it's usually smaller, and in an alloy it also counts how the atoms share the space.", "Our own script averages the atoms' charges, and gives any maximum of the density on a bond between two like atoms of a non-metal or metalloid to those atoms.", "Electrons between the atoms, as in an electride, count as an atom's unless the density has a maximum there."], "structure": {"cell": {"a": 6.946, "b": 7.459, "c": 12.416, "beta": 123.35}, "sites": [["La", "4e", 0.127, 0.065, 0.263], ["La", "4e", 0.259, 0.6683, 0.0689], ["La", "4e", 0.4041, 0.1906, 0.072], ["Rh", "2a", 0, 0, 0], ["Rh", "4e", 0.2707, 0.0971, 0.7398], ["C", "2d", 0.5, 0, 0.5]], "relaxed_in": "r²SCAN", "starting_structure": "a calculated one from the Alexandria database"}, "values": {"mean_charges_e": {"La": 1.24, "Rh": -1.82, "C": -1.97}, "charges_of_unlike_sites_e": {"La1": 1.21, "La2": 1.26, "La3": 1.24, "Rh1": -1.66, "Rh2": -1.9}, "mean_basin_volumes_Å3": {"La": 25.4, "Rh": 32.4, "C": 18.9}}, "ground_state": {"method": "r²SCAN", "program": "our DFT code", "energy_above_hull_meV_per_atom": 75, "magnetic_order": "none"}, "run_times": {"this_property": ["Our DFT code, r²SCAN single point with Bader charges (20 atoms, 168 k-points): 51 s on 16 vCPUs (Intel Xeon)."]}}